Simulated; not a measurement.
{"formula": "K2Na(NH2)3", "space_group": "P4_2/m", "property": "dielectric response", "method": {"name": "r²SCAN perturbation theory, at 0 K", "program": "dft"}, "notes": ["Harmonic stretches of bonds to H lie several per cent above the real ones.", "Any group that turns in the real crystal, and would add to the static permittivity, is held here in one orientation.", "The indices and the reflectance, at normal incidence, hold well below the gap and above the vibrations, and the polarisability is by Clausius and Mossotti's relation. A single permittivity is a mean over directions, and the single index and the reflectance follow from the mean electronic permittivity. The principal indices are listed lowest first, and the birefringence is their spread.", "Tensors have x along a and y in the plane of a and b, and a Born tensor is that of the atom at its site's listed position, with a row for each direction of the field. An element's sites are numbered in the structure's order.", "The listed frequencies are harmonic, at Γ and transverse, with each degenerate set given once. Stability away from Γ wasn't calculated.", "The remaining notes are on the crystal's structure and ground state.", "The gap in r²SCAN is typically 20 to 30% too narrow, by our tests."], "values": {"static_permittivity": 8.66, "electronic_permittivity": 2.46, "ionic_permittivity": 6.2, "refractive_index": 1.57, "principal_refractive_indices": [1.558, 1.573, 1.573], "birefringence": 0.015, "reflectance_below_the_gap": 0.049, "electronic_polarisability_Å3_per_formula_unit": 11.8, "static_permittivity_tensor": [[7.8, 0, 0], [0, 7.8, 0], [0, 0, 10.4]], "electronic_permittivity_tensor": [[2.48, 0, 0], [0, 2.48, 0], [0, 0, 2.43]], "born_charges_e": [{"site": "K1", "mean": 1.01, "tensor": [[0.97, 0.01, 0], [-0.01, 1.04, 0], [0, 0, 1.02]]}, {"site": "K2", "mean": 1.08, "tensor": [[1.1, -0.02, 0], [0.02, 1.1, 0], [0, 0, 1.05]]}, {"site": "K3", "mean": 1.09, "tensor": [[1.09, -0.06, 0], [-0.06, 1.12, 0], [0, 0, 1.04]]}, {"site": "Na", "mean": 0.95, "tensor": [[0.91, 0.02, 0], [0, 0.94, 0], [0, 0, 0.98]]}, {"site": "N1", "mean": -1.13, "tensor": [[-1.48, 0.15, 0], [0.12, -0.92, 0], [0, 0, -1.0]]}, {"site": "N2", "mean": -1.14, "tensor": [[-0.94, 0.03, 0.07], [0.05, -1.22, -0.28], [0.08, -0.26, -1.25]]}, {"site": "H1", "mean": 0.04, "tensor": [[-0.25, -0.17, 0.03], [-0.18, 0.17, 0.09], [0.05, 0.08, 0.21]]}, {"site": "H2", "mean": 0.06, "tensor": [[0.11, 0.12, -0.13], [0.13, 0.04, 0.2], [-0.12, 0.2, 0.03]]}, {"site": "H3", "mean": 0.06, "tensor": [[-0.05, 0.06, -0.21], [0.06, 0.26, 0.03], [-0.23, 0.05, -0.02]]}], "infrared_active_frequencies_cm-1": [61, 61, 85, 97, 108, 117, 117, 131, 146, 160, 168, 173, 187, 207, 227, 254, 276, 293, 312, 327, 361, 418, 481, 488, 516, 534, 572, 1543, 1549, 1570, 3356, 3368, 3369, 3438, 3452, 3452], "permittivity_that_each_adds": [0.97, 0.02, 0.28, 0.07, 0.09, 0.52, 0.34, 0.13, 1.63, 0.64, 0.03, 0.0, 0.29, 0.0, 0.28, 0.0, 0.16, 0.25, 0.09, 0.2, 0.03, 0.06, 0.02, 0.02, 0.01, 0.04, 0.02, 0.0, 0.0, 0.0, 0.0, 0.0, 0.0, 0.0, 0.0, 0.0], "other_optical_frequencies_cm-1": [62, 75, 82, 84, 85, 104, 112, 116, 118, 130, 130, 133, 143, 147, 153, 155, 159, 165, 180, 190, 202, 214, 215, 215, 231, 238, 273, 273, 273, 291, 294, 301, 314, 332, 341, 349, 355, 380, 385, 390, 414, 456, 489, 520, 522, 543, 544, 562, 563, 565, 1525, 1527, 1543, 1549, 1550, 1577, 3356, 3356, 3368, 3369, 3370, 3370, 3438, 3439, 3452, 3453, 3455, 3455], "highest_polar_longitudinal_frequency_cm-1": 3453}, "structure": {"cell": {"a": 6.995, "c": 12.298}, "sites": [["K", "2a", 0, 0, 0], ["K", "2f", 0.5, 0.5, 0.25], ["K", "4i", 0, 0.5, 0.152], ["Na", "4j", 0.3647, 0.3287, 0], ["N", "4j", 0.2749, 0.6599, 0], ["N", "8k", 0.1894, 0.7324, 0.3356], ["H", "8k", 0.0611, 0.668, 0.3521], ["H", "8k", 0.1512, 0.8344, 0.2802], ["H", "8k", 0.2501, 0.2927, 0.4351]], "relaxed_in": "r²SCAN", "starting_structure": "a measured one from the Crystallography Open Database"}, "ground_state": {"method": "r²SCAN", "program": "dft", "energy_above_hull_meV_per_atom": 0, "magnetic_order": "none"}, "notes_on_the_results": {"notes": ["Of the 6.20 that the ions add to the mean permittivity, 1.63 comes from the vibration at 146 cm⁻¹ (kinetic energy 51% N and 44% K), 0.97 from that at 61 cm⁻¹ (77% K and 20% N) and 0.64 from that at 160 cm⁻¹ (85% N). The polar vibrations' mean frequency, weighted by what each adds and taken over inverse squares, is 109 cm⁻¹.", "The lowest optical vibration's kinetic energy is 77% K and 20% N, and the highest one's 92% H.", "The structure's symmetry forbids piezoelectricity."], "on_the_method": {"known_error": "In our tests against measurements, in r²SCAN, electronic permittivities of main-group and closed-shell compounds were typically 4% too high (65 crystals), and static ones under 20 were 4% off (85, mostly measured at room temperature), but no tested crystal was molecular or hydrogen-bonded."}}, "run_times": {"this_property": ["r²SCAN DFPT Γ-point phonons, permittivity and Born charges with their ground state (48 atoms, 36 k-points, further k-points of its own for the field's response): 2.0 min on 16 vCPUs (AMD EPYC)."]}}